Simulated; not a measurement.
{"material": "PdTe₂ on GaAs(001)", "family": "metallic compounds on III–V and II–VI semiconductors", "design": {"semiconductor": "GaAs", "face": "(001)", "contact": "PdTe2"}, "name": "PdTe₂ on GaAs(001)", "semiconductor": "GaAs", "semiconductor_face": "(001)", "contact": "PdTe2", "contact_structure": "relaxed from COD 2004955", "contact_space_group": "P-3m1", "spin": "none, so any magnetic order is left out", "terminating_element": null, "segregated_element": null, "method": "Periodic cells of alternating semiconductor and contact, each with two interfaces and its own orientation of the contact, which takes the strain. The learned potential PET-MAD chose each cell's endings and arrangement. Our DFT code then relaxed all but the semiconductor's middle in r²SCAN (PAW, 480 eV). A barrier joins r²SCAN's Fermi level to the bulk's HSE06 band edges through the electrostatic potential in that middle, with spin–orbit coupling in the valence edge. It and the interface energy are means of the cell's two interfaces. The interface energy is against the bulk semiconductor and the strained contact, whose strain energy is the learned potential's, at the chemical potentials given, and against the pure element for any added atoms. A relaxation has settled once its forces are under 0.12 eV/Å and the next step promises under 0.03 eV, or once they are under 0.35 eV/Å and two steps have gained under 0.03 eV.", "check_against_measurements": {"summary": "This method failed its comparison with measurements on such contacts. Against 47 published barriers of cleanly laid contacts on III–V crystals, nearly all pure metals and two on an antimony-covered face, it was 0.30 eV off (root mean square), and 0.19 eV too low on average. The difference between two contacts on one crystal was 0.22 eV off, which is worse than the 0.17 eV of predicting none, though the difference between two semiconductors under one metal did beat that. These compounds, the ordered alloys and interface energies are unchecked. So these values are this method's, and aren't known to be a real contact's.", "properties": {}}, "notes": ["arsenic's chemical potential is against its layers as r²SCAN relaxed them, which lie much further apart than in grey arsenic", "every interface is clean and at 0 K; the search lets the outer 3 to 4 Å of each crystal mix, which for a reactive metal can take up most or all of the contact, as that may be only 11 Å thick", "the search is short and can miss the lowest arrangement, and the barriers have no image lowering or band bending", "the k-mesh is shifted to leave out the zone's centre, so states at a band's very edge aren't sampled; a negative barrier means that the Fermi level lies in the band, and its size is rough", "VASP supplied the band edges' small steps from the k-mesh to the true extrema, and the spin–orbit shift"], "electron_barrier_eV": 0.57, "hole_barrier_eV": 0.66, "hse06_band_gap_eV": 1.23, "interface_energy_J_per_m2": 0.37, "values_are": "means over the cells", "cells_without_a_result": 0, "barrier_standard_error_eV": 0.1, "barrier_standard_error_is": "from the 0.14 eV by which such a contact's cells usually scatter", "chemical_potentials_against_the_elements_eV": {"Ga": -0.45, "As": -0.45, "Pd": -0.51, "Te": -0.25}, "cells": [{"contact_face": "(10-11)", "contact_strains_percent": [3.8, 0.4], "area_angstrom2": 80.4, "formula": "As45Ga50Pd12Te28", "electron_barrier_eV": 0.57, "hole_barrier_eV": 0.66, "interface_energy_J_per_m2": 0.29, "rough_electron_barriers_at_the_semiconductors_upper_and_lower_faces_from_the_field_in_its_middle_eV": [0.52, 0.62], "k_mesh": [4, 4, 1], "largest_force_eV_per_angstrom": 0.066, "relaxation_settled": true, "thickest_mixed_layer_angstrom": 0.0, "contact_atoms": 40, "contact_atoms_over_3.6_angstrom_from_the_semiconductors": 30, "structure_from_the_learned_potential": {"lattice_angstrom": [[4.01, 8.019, 0.0], [-8.019, 4.01, 0.0], [1.386, 2.121, 40.969]], "species": ["Te", "Te", "Te", "Pd", "Pd", "Pd", "Te", "Te", "Te", "Te", "Te", "Ga", "Ga", "Ga", "Ga", "Ga", "As", "As", "As", "As", "As", "Ga", "Ga", "Ga", "Ga", "Ga", "As", "As", "As", "As", "As", "Ga", "Ga", "Ga", "Ga", "Ga", "As", "As", "As", "As", "As", "Ga", "Ga", "Ga", "Ga", "Ga", "As", "As", "As", "As", "As", "Ga", "Ga", "Ga", "Ga", "Ga", "As", "As", "As", "As", "As", "Ga", "Ga", "Ga", "Ga", "Ga", "As", "As", "As", "As", "As", "Ga", "Ga", "Ga", "Ga", "Ga", "As", "As", "As", "As", "As", "Ga", "Ga", "Ga", "Ga", "Ga", "As", "As", "As", "As", "As", "Ga", "Ga", "Ga", "Ga", "Ga", "As", "As", "As", "As", "As", "Ga", "Ga", "Ga", "Ga", "Ga", "Te", "Te", "Te", "Te", "Te", "Pd", "Pd", "Pd", "Te", "Te", "Te", "Te", "Te", "Te", "Pd", "Pd", "Pd", "Te", "Te", "Te", "Te", "Te", "Te", "Pd", "Pd", "Pd", "Te", "Te", "Te"], "cartesian_positions_angstrom": [[-4.26, 5.672, -17.398], [-0.3, 0.327, -17.482], [-0.46, 7.464, -17.441], [-1.402, 2.238, -16.072], [-1.361, 9.636, -16.127], [-6.587, 5.969, -16.009], [-5.984, 3.79, -14.538], [1.977, 8.057, -14.502], [2.003, 4.167, -14.476], [-1.954, 4.261, -14.428], [-2.047, 7.803, -14.34], [-4.037, 11.981, -12.824], [-3.97, 3.984, -12.793], [0.045, 4.018, -12.763], [0.002, 8.04, -12.739], [-4.09, 8.014, -12.718], [0.027, 1.976, -11.405], [-4.027, 5.983, -11.357], [-4.008, 2.015, -11.345], [-4.03, 10.028, -11.337], [0.029, 6.019, -11.335], [-1.976, 1.998, -9.953], [-1.999, 6.011, -9.942], [-6.024, 5.996, -9.93], [-2.011, 10.03, -9.926], [2.002, 6.023, -9.894], [-2.008, 8.015, -8.521], [-1.994, 4.002, -8.528], [-6.013, 8.007, -8.512], [2.01, 8.032, -8.502], [-6.018, 4.005, -8.502], [-4.0, 4.004, -7.098], [-0.004, 8.024, -7.093], [0.002, 4.009, -7.093], [-4.009, 8.012, -7.092], [0.0, 0.001, -7.078], [-4.01, 2.004, -5.673], [-4.007, 6.008, -5.676], [-4.01, 10.018, -5.673], [0.0, 2.007, -5.669], [0.0, 6.015, -5.677], [2.005, 6.015, -4.253], [-2.005, 2.005, -4.253], [-2.005, 6.015, -4.253], [-2.005, 10.024, -4.253], [-6.015, 6.015, -4.253], [2.005, 8.019, -2.835], [-2.005, 4.01, -2.835], [-2.005, 8.019, -2.835], [-6.015, 4.01, -2.835], [2.005, 4.01, -2.835], [-4.01, 8.019, -1.418], [4.01, 8.019, -1.418], [0.0, 4.01, -1.418], [0.0, 8.019, -1.418], [-4.01, 4.01, -1.418], [-4.01, 10.024, 0.0], [0.0, 2.005, 0.0], [0.0, 6.015, 0.0], [-4.01, 2.005, 0.0], [-4.01, 6.015, 0.0], [-2.005, 6.015, 1.418], [-2.005, 10.024, 1.418], [-6.015, 6.015, 1.418], [2.005, 6.015, 1.418], [-2.005, 2.005, 1.418], [-2.005, 8.019, 2.835], [-6.015, 4.01, 2.835], [2.005, 4.01, 2.835], [2.005, 8.019, 2.835], [-2.005, 4.01, 2.835], [0.0, 4.01, 4.253], [0.0, 8.019, 4.253], [-4.01, 4.01, 4.253], [-4.01, 8.019, 4.253], [0.0, 0.0, 4.253], [-0.004, 6.014, 5.673], [-4.013, 2.003, 5.672], [-4.009, 6.016, 5.676], [-4.011, 10.023, 5.673], [0.002, 2.004, 5.675], [-2.007, 2.01, 7.084], [2.001, 6.013, 7.084], [-6.013, 6.016, 7.094], [-2.008, 10.022, 7.09], [-2.005, 6.024, 7.096], [2.002, 8.021, 8.5], [-6.007, 4.004, 8.515], [1.999, 4.012, 8.516], [-2.021, 4.012, 8.511], [-2.0, 8.026, 8.528], [-4.013, 12.015, 9.904], [-0.018, 4.027, 9.915], [0.017, 8.039, 9.935], [-4.016, 8.023, 9.93], [-4.013, 4.001, 9.947], [-0.016, 6.026, 11.341], [-3.998, 10.032, 11.348], [-0.007, 1.999, 11.327], [-4.038, 6.011, 11.367], [-3.946, 2.007, 11.408], [-2.021, 6.104, 12.75], [-1.976, 9.959, 12.748], [1.995, 5.994, 12.73], [-6.07, 6.07, 12.758], [-1.911, 1.972, 12.842], [-1.888, 4.118, 14.496], [-2.235, 8.034, 14.453], [-6.012, 3.975, 14.437], [-5.965, 8.047, 14.477], [1.886, 7.938, 14.468], [0.144, 5.029, 16.134], [-3.977, 4.011, 16.192], [-4.015, 11.169, 16.04], [-0.634, 7.364, 17.297], [-4.696, 6.34, 17.502], [-0.735, 1.284, 17.572], [2.29, 5.742, 17.605], [-1.924, 10.932, 17.744], [-1.953, 4.032, 17.968], [-6.545, 5.22, 19.123], [-2.534, 6.537, 19.065], [1.486, 7.921, 19.012], [-3.325, 9.004, 20.222], [-3.235, 2.243, 20.183], [0.727, 3.55, 20.278], [3.799, 7.972, 20.874], [-4.341, 5.448, 20.75], [-0.359, 6.835, 20.648], [-5.142, 7.761, 21.932], [-1.176, 9.155, 21.86], [-1.154, 2.487, 21.893], [-6.215, 3.32, 23.031], [-2.243, 4.875, 23.249], [1.65, 5.795, 23.312]]}, "structure_relaxed_in_r2scan": {"lattice_angstrom": [[4.01, 8.019, 0.0], [-8.019, 4.01, 0.0], [1.323, 2.12, 40.957]], "species": ["Te", "Te", "Te", "Pd", "Pd", "Pd", "Te", "Te", "Te", "Te", "Te", "Ga", "Ga", "Ga", "Ga", "Ga", "As", "As", "As", "As", "As", "Ga", "Ga", "Ga", "Ga", "Ga", "As", "As", "As", "As", "As", "Ga", "Ga", "Ga", "Ga", "Ga", "As", "As", "As", "As", "As", "Ga", "Ga", "Ga", "Ga", "Ga", "As", "As", "As", "As", "As", "Ga", "Ga", "Ga", "Ga", "Ga", "As", "As", "As", "As", "As", "Ga", "Ga", "Ga", "Ga", "Ga", "As", "As", "As", "As", "As", "Ga", "Ga", "Ga", "Ga", "Ga", "As", "As", "As", "As", "As", "Ga", "Ga", "Ga", "Ga", "Ga", "As", "As", "As", "As", "As", "Ga", "Ga", "Ga", "Ga", "Ga", "As", "As", "As", "As", "As", "Ga", "Ga", "Ga", "Ga", "Ga", "Te", "Te", "Te", "Te", "Te", "Pd", "Pd", "Pd", "Te", "Te", "Te", "Te", "Te", "Te", "Pd", "Pd", "Pd", "Te", "Te", "Te", "Te", "Te", "Te", "Pd", "Pd", "Pd", "Te", "Te", "Te"], "cartesian_positions_angstrom": [[-4.264, 5.624, -17.368], [-0.334, 0.329, -17.466], [-0.397, 7.426, -17.433], [-1.394, 2.259, -16.061], [-1.325, 9.623, -16.109], [-6.57, 5.952, -15.995], [-6.0, 3.776, -14.516], [1.978, 8.085, -14.48], [2.0, 4.13, -14.448], [-1.954, 4.26, -14.41], [-2.06, 7.821, -14.331], [-4.04, 11.983, -12.807], [-3.978, 3.982, -12.797], [0.038, 4.025, -12.742], [-0.003, 8.051, -12.74], [-4.088, 8.027, -12.706], [0.025, 1.978, -11.385], [-4.027, 5.986, -11.354], [-4.014, 2.019, -11.33], [-4.037, 10.034, -11.314], [0.027, 6.032, -11.324], [-1.98, 1.998, -9.946], [-2.005, 6.011, -9.943], [-6.021, 5.999, -9.926], [-2.014, 10.035, -9.918], [1.998, 6.027, -9.883], [-2.013, 8.016, -8.516], [-1.993, 4.005, -8.52], [-6.016, 8.009, -8.504], [2.006, 8.035, -8.489], [-6.018, 4.009, -8.491], [-4.0, 4.006, -7.096], [-0.008, 8.024, -7.091], [0.0, 4.009, -7.089], [-4.011, 8.015, -7.09], [-0.0, 0.003, -7.075], [-4.011, 2.006, -5.67], [-4.007, 6.01, -5.672], [-4.011, 10.02, -5.669], [-0.0, 2.009, -5.664], [-0.0, 6.016, -5.673], [2.005, 6.015, -4.253], [-2.005, 2.005, -4.253], [-2.005, 6.015, -4.253], [-2.005, 10.024, -4.253], [-6.015, 6.015, -4.253], [2.005, 8.019, -2.835], [-2.005, 4.01, -2.835], [-2.005, 8.019, -2.835], [-6.015, 4.01, -2.835], [2.005, 4.01, -2.835], [-4.01, 8.019, -1.418], [4.01, 8.019, -1.418], [0.0, 4.01, -1.418], [0.0, 8.019, -1.418], [-4.01, 4.01, -1.418], [-4.01, 10.024, 0.0], [0.0, 2.005, 0.0], [0.0, 6.015, 0.0], [-4.01, 2.005, 0.0], [-4.01, 6.015, 0.0], [-2.005, 6.015, 1.418], [-2.005, 10.024, 1.418], [-6.015, 6.015, 1.418], [2.005, 6.015, 1.418], [-2.005, 2.005, 1.418], [-2.005, 8.019, 2.835], [-6.015, 4.01, 2.835], [2.005, 4.01, 2.835], [2.005, 8.019, 2.835], [-2.005, 4.01, 2.835], [0.0, 4.01, 4.253], [0.0, 8.019, 4.253], [-4.01, 4.01, 4.253], [-4.01, 8.019, 4.253], [0.0, 0.0, 4.253], [-0.0, 6.015, 5.669], [-4.015, 2.006, 5.668], [-4.006, 6.018, 5.674], [-4.01, 10.025, 5.671], [0.003, 2.006, 5.672], [-2.009, 2.012, 7.077], [2.003, 6.017, 7.082], [-6.01, 6.019, 7.09], [-2.007, 10.028, 7.09], [-2.0, 6.028, 7.092], [2.004, 8.028, 8.49], [-6.003, 4.013, 8.509], [2.003, 4.017, 8.506], [-2.016, 4.016, 8.496], [-1.994, 8.033, 8.519], [-4.013, 12.033, 9.896], [-0.015, 4.03, 9.905], [0.024, 8.048, 9.935], [-4.01, 8.028, 9.922], [-4.002, 4.014, 9.94], [-0.016, 6.029, 11.322], [-3.994, 10.045, 11.32], [-0.01, 2.014, 11.316], [-4.026, 6.023, 11.356], [-3.931, 2.028, 11.392], [-2.014, 6.117, 12.756], [-1.97, 9.979, 12.718], [2.0, 6.008, 12.705], [-6.064, 6.085, 12.742], [-1.911, 1.998, 12.858], [-1.859, 4.152, 14.508], [-2.168, 8.076, 14.432], [-6.016, 3.996, 14.399], [-5.909, 8.058, 14.441], [1.869, 7.938, 14.449], [0.249, 5.093, 16.068], [-4.006, 3.992, 16.143], [-4.016, 11.184, 15.991], [-0.655, 7.279, 17.375], [-4.688, 6.428, 17.482], [-0.779, 1.257, 17.578], [2.353, 5.729, 17.601], [-1.932, 10.906, 17.685], [-2.096, 3.978, 17.996], [-6.547, 5.209, 19.06], [-2.569, 6.48, 19.109], [1.502, 7.873, 19.033], [-3.337, 8.928, 20.263], [-3.262, 2.204, 20.144], [0.709, 3.509, 20.257], [3.828, 7.937, 20.814], [-4.406, 5.378, 20.758], [-0.347, 6.778, 20.686], [-5.202, 7.698, 21.929], [-1.202, 9.102, 21.887], [-1.154, 2.42, 21.852], [-6.149, 3.334, 22.949], [-2.281, 4.857, 23.276], [1.626, 5.802, 23.29]]}}, {"contact_face": "(01-11)", "contact_strains_percent": [-1.5, -4.7], "area_angstrom2": 96.5, "formula": "As49Ga54Pd17Te37", "electron_barrier_eV": 0.57, "hole_barrier_eV": 0.66, "interface_energy_J_per_m2": 0.45, "k_mesh": [4, 2, 1], "largest_force_eV_per_angstrom": 0.068, "relaxation_settled": true, "thickest_mixed_layer_angstrom": 0.0, "contact_atoms": 54, "contact_atoms_over_3.6_angstrom_from_the_semiconductors": 41, "structure_from_the_learned_potential": {"lattice_angstrom": [[8.019, 0.0, 0.0], [0.0, 12.029, 0.0], [-4.197, -3.809, 39.839]], "species": ["Te", "Te", "Te", "Te", "Pd", "Pd", "Pd", "Te", "Te", "Te", "Te", "Te", "Te", "Ga", "Ga", "Ga", "Ga", "Ga", "Ga", "As", "As", "As", "As", "As", "As", "Ga", "Ga", "Ga", "Ga", "Ga", "Ga", "As", "As", "As", "As", "As", "As", "Ga", "Ga", "Ga", "Ga", "Ga", "Ga", "As", "As", "As", "As", "As", "As", "Ga", "Ga", "Ga", "Ga", "Ga", "Ga", "As", "As", "As", "As", "As", "As", "Ga", "Ga", "Ga", "Ga", "Ga", "Ga", "As", "As", "As", "As", "As", "As", "Ga", "Ga", "Ga", "Ga", "Ga", "Ga", "As", "As", "As", "As", "As", "As", "Ga", "Ga", "Ga", "Ga", "Ga", "Ga", "As", "As", "As", "As", "As", "As", "Ga", "Ga", "Ga", "Ga", "Ga", "Ga", "As", "As", "As", "As", "As", "As", "Ga", "Ga", "Ga", "Ga", "Ga", "Ga", "As", "Te", "Te", "Te", "Te", "Te", "Pd", "Te", "Te", "Pd", "Pd", "Pd", "Pd", "Pd", "Te", "Te", "Te", "Te", "Te", "Te", "Te", "Te", "Te", "Te", "Te", "Te", "Pd", "Pd", "Pd", "Pd", "Te", "Te", "Te", "Te", "Te", "Te", "Te", "Te", "Pd", "Pd", "Pd", "Pd"], "cartesian_positions_angstrom": [[2.038, 4.329, -18.052], [6.05, 4.345, -18.067], [4.091, 10.428, -17.826], [8.0, 10.429, -17.877], [1.995, 9.91, -16.106], [2.016, 5.911, -15.984], [6.042, 6.04, -16.023], [2.004, 12.092, -14.545], [6.016, 0.028, -14.555], [6.018, 3.915, -14.44], [2.007, 3.815, -14.386], [6.019, 8.164, -14.442], [2.012, 7.955, -14.331], [4.048, 12.015, -12.867], [7.983, 12.014, -12.865], [4.03, 4.029, -12.741], [-0.016, 4.028, -12.741], [4.09, 8.002, -12.698], [7.95, 8.004, -12.701], [4.013, 1.975, -11.383], [0.001, 1.976, -11.383], [0.0, 10.05, -11.366], [4.017, 10.05, -11.366], [4.021, 6.005, -11.31], [-0.004, 6.006, -11.312], [6.017, 1.984, -9.959], [2.007, 1.995, -9.96], [6.018, 10.037, -9.936], [2.009, 10.034, -9.943], [6.018, 6.003, -9.888], [2.008, 6.017, -9.902], [6.017, 3.981, -8.51], [6.016, 0.0, -8.512], [2.007, 0.003, -8.519], [2.006, 3.994, -8.516], [6.017, 8.028, -8.509], [2.006, 8.031, -8.51], [0.002, 4.001, -7.093], [4.011, 4.002, -7.094], [0.004, 0.0, -7.095], [4.009, 0.0, -7.095], [0.001, 8.024, -7.088], [4.012, 8.023, -7.088], [4.009, 2.002, -5.671], [4.01, 6.011, -5.677], [4.01, 10.025, -5.672], [8.021, 2.0, -5.67], [8.021, 6.011, -5.678], [8.02, 10.027, -5.671], [6.015, 10.024, -4.253], [6.015, 2.005, -4.253], [6.015, 6.015, -4.253], [2.005, 10.024, -4.253], [2.005, 2.005, -4.253], [2.005, 6.015, -4.253], [6.015, 0.0, -2.835], [6.015, 4.01, -2.835], [6.015, 8.019, -2.835], [2.005, 12.029, -2.835], [2.005, 4.01, -2.835], [2.005, 8.019, -2.835], [0.0, 8.019, -1.418], [0.0, 0.0, -1.418], [0.0, 4.01, -1.418], [4.01, 8.019, -1.418], [4.01, 0.0, -1.418], [4.01, 4.01, -1.418], [0.0, 10.024, 0.0], [0.0, 2.005, 0.0], [0.0, 6.015, 0.0], [4.01, 10.024, 0.0], [4.01, 2.005, 0.0], [4.01, 6.015, 0.0], [2.005, 6.015, 1.418], [2.005, 10.024, 1.418], [2.005, 2.005, 1.418], [6.015, 6.015, 1.418], [6.015, 10.024, 1.418], [6.015, 2.005, 1.418], [2.005, 8.019, 2.835], [2.005, 12.029, 2.835], [2.005, 4.01, 2.835], [6.015, 8.019, 2.835], [6.015, 12.029, 2.835], [6.015, 4.01, 2.835], [4.01, 4.01, 4.253], [4.01, 8.019, 4.253], [4.01, 0.0, 4.253], [8.019, 4.01, 4.253], [8.019, 8.019, 4.253], [8.019, 0.0, 4.253], [4.013, 6.01, 5.686], [4.01, 10.027, 5.678], [4.02, 2.008, 5.686], [8.021, 6.008, 5.68], [8.01, 10.029, 5.664], [8.006, 2.001, 5.67], [1.989, 10.045, 7.069], [1.992, 2.016, 7.064], [2.003, 5.989, 7.098], [6.022, 6.006, 7.1], [6.018, 10.039, 7.092], [6.024, 2.007, 7.119], [1.989, 8.036, 8.476], [6.053, 8.028, 8.514], [6.007, -0.01, 8.546], [6.062, 4.015, 8.555], [1.996, 3.973, 8.536], [1.992, 0.021, 8.497], [4.019, 7.994, 9.839], [0.021, 8.001, 9.949], [4.04, 3.878, 9.912], [8.022, 0.068, 9.934], [3.984, 0.019, 9.928], [0.024, 4.006, 10.035], [3.709, 5.96, 11.133], [3.742, 9.978, 11.562], [0.275, 10.068, 11.604], [0.016, 6.069, 11.719], [3.892, 1.955, 11.687], [0.063, 1.974, 11.722], [2.317, 6.452, 13.017], [4.974, 6.2, 13.338], [6.001, 10.712, 13.347], [5.97, 1.421, 13.367], [-0.158, 6.088, 16.176], [1.877, 12.197, 15.801], [3.852, 6.087, 16.073], [5.874, 12.101, 15.897], [3.949, 1.805, 15.377], [-0.197, 1.817, 15.418], [1.809, 7.651, 15.377], [3.792, 10.411, 16.052], [5.871, 4.382, 16.367], [-0.057, 10.419, 16.061], [1.832, 4.391, 16.236], [5.893, 7.822, 16.035], [-0.15, 5.972, 19.002], [1.851, 12.026, 18.582], [3.827, 5.973, 18.862], [5.859, 12.013, 18.567], [1.84, 4.176, 18.95], [3.845, 10.236, 18.811], [5.85, 4.21, 19.047], [-0.144, 10.241, 18.83], [5.861, 8.458, 18.914], [-0.178, 2.418, 18.963], [1.849, 8.485, 19.122], [3.864, 2.417, 18.928], [1.86, 3.998, 21.756], [3.911, 10.019, 21.563], [5.856, 3.976, 21.903], [-0.209, 10.025, 21.587], [3.847, 2.253, 21.608], [5.863, 8.255, 21.783], [-0.141, 2.256, 21.633], [1.85, 8.37, 21.83]]}, "structure_relaxed_in_r2scan": {"lattice_angstrom": [[8.019, 0.0, 0.0], [0.0, 12.029, 0.0], [-4.192, -3.829, 39.747]], "species": ["Te", "Te", "Te", "Te", "Pd", "Pd", "Pd", "Te", "Te", "Te", "Te", "Te", "Te", "Ga", "Ga", "Ga", "Ga", "Ga", "Ga", "As", "As", "As", "As", "As", "As", "Ga", "Ga", "Ga", "Ga", "Ga", "Ga", "As", "As", "As", "As", "As", "As", "Ga", "Ga", "Ga", "Ga", "Ga", "Ga", "As", "As", "As", "As", "As", "As", "Ga", "Ga", "Ga", "Ga", "Ga", "Ga", "As", "As", "As", "As", "As", "As", "Ga", "Ga", "Ga", "Ga", "Ga", "Ga", "As", "As", "As", "As", "As", "As", "Ga", "Ga", "Ga", "Ga", "Ga", "Ga", "As", "As", "As", "As", "As", "As", "Ga", "Ga", "Ga", "Ga", "Ga", "Ga", "As", "As", "As", "As", "As", "As", "Ga", "Ga", "Ga", "Ga", "Ga", "Ga", "As", "As", "As", "As", "As", "As", "Ga", "Ga", "Ga", "Ga", "Ga", "Ga", "As", "Te", "Te", "Te", "Te", "Te", "Pd", "Te", "Te", "Pd", "Pd", "Pd", "Pd", "Pd", "Te", "Te", "Te", "Te", "Te", "Te", "Te", "Te", "Te", "Te", "Te", "Te", "Pd", "Pd", "Pd", "Pd", "Te", "Te", "Te", "Te", "Te", "Te", "Te", "Te", "Pd", "Pd", "Pd", "Pd"], "cartesian_positions_angstrom": [[2.022, 4.312, -18.056], [6.037, 4.337, -18.078], [4.108, 10.416, -17.739], [7.964, 10.413, -17.794], [2.0, 9.918, -16.074], [2.003, 5.91, -15.992], [6.044, 6.058, -16.038], [2.003, 12.108, -14.534], [6.014, 0.043, -14.55], [6.02, 3.925, -14.457], [2.007, 3.805, -14.398], [6.018, 8.172, -14.445], [2.011, 7.954, -14.316], [4.048, 12.022, -12.864], [7.98, 12.018, -12.864], [4.034, 4.029, -12.762], [-0.019, 4.026, -12.76], [4.092, 8.005, -12.708], [7.946, 8.005, -12.71], [4.014, 1.986, -11.386], [-0.002, 1.982, -11.385], [-0.002, 10.049, -11.368], [4.016, 10.051, -11.37], [4.019, 6.003, -11.318], [-0.003, 6.003, -11.319], [6.016, 1.984, -9.958], [2.006, 1.998, -9.964], [6.016, 10.037, -9.939], [2.008, 10.035, -9.948], [6.018, 6.0, -9.897], [2.007, 6.017, -9.912], [6.016, 3.982, -8.51], [6.016, 0.0, -8.508], [2.006, 0.005, -8.519], [2.006, 3.995, -8.518], [6.016, 8.027, -8.512], [2.006, 8.033, -8.513], [0.003, 4.002, -7.095], [4.009, 4.002, -7.096], [0.004, -0.0, -7.096], [4.008, -0.001, -7.096], [0.001, 8.024, -7.092], [4.011, 8.023, -7.092], [4.009, 2.001, -5.67], [4.01, 6.012, -5.676], [4.009, 10.026, -5.67], [8.021, 2.001, -5.67], [8.02, 6.012, -5.676], [8.021, 10.026, -5.67], [6.015, 10.024, -4.253], [6.015, 2.005, -4.253], [6.015, 6.015, -4.253], [2.005, 10.024, -4.253], [2.005, 2.005, -4.253], [2.005, 6.015, -4.253], [6.015, 0.0, -2.835], [6.015, 4.01, -2.835], [6.015, 8.019, -2.835], [2.005, 12.029, -2.835], [2.005, 4.01, -2.835], [2.005, 8.019, -2.835], [0.0, 8.019, -1.418], [0.0, 0.0, -1.418], [0.0, 4.01, -1.418], [4.01, 8.019, -1.418], [4.01, 0.0, -1.418], [4.01, 4.01, -1.418], [0.0, 10.024, 0.0], [0.0, 2.005, 0.0], [0.0, 6.015, 0.0], [4.01, 10.024, 0.0], [4.01, 2.005, 0.0], [4.01, 6.015, 0.0], [2.005, 6.015, 1.418], [2.005, 10.024, 1.418], [2.005, 2.005, 1.418], [6.015, 6.015, 1.418], [6.015, 10.024, 1.418], [6.015, 2.005, 1.418], [2.005, 8.019, 2.835], [2.005, 12.029, 2.835], [2.005, 4.01, 2.835], [6.015, 8.019, 2.835], [6.015, 12.029, 2.835], [6.015, 4.01, 2.835], [4.01, 4.01, 4.253], [4.01, 8.019, 4.253], [4.01, 0.0, 4.253], [8.019, 4.01, 4.253], [8.019, 8.019, 4.253], [8.019, 0.0, 4.253], [4.013, 6.012, 5.686], [4.01, 10.026, 5.681], [4.023, 2.009, 5.683], [8.024, 6.009, 5.678], [8.011, 10.031, 5.664], [8.009, 2.002, 5.667], [1.988, 10.048, 7.08], [1.996, 2.015, 7.069], [2.005, 5.99, 7.109], [6.024, 6.006, 7.107], [6.022, 10.036, 7.1], [6.028, 2.01, 7.125], [1.991, 8.04, 8.477], [6.05, 8.026, 8.523], [6.007, -0.008, 8.547], [6.069, 4.021, 8.558], [2.007, 3.97, 8.539], [1.993, 0.028, 8.5], [4.013, 7.991, 9.861], [0.028, 7.995, 9.962], [4.049, 3.876, 9.929], [8.02, 0.075, 9.944], [3.986, 0.015, 9.943], [0.036, 4.011, 10.043], [3.728, 5.958, 11.143], [3.731, 9.977, 11.578], [0.312, 10.071, 11.6], [0.084, 6.066, 11.738], [3.913, 1.958, 11.687], [0.05, 1.99, 11.72], [2.358, 6.44, 13.072], [5.016, 6.234, 13.308], [6.034, 10.678, 13.407], [5.979, 1.408, 13.355], [-0.187, 6.106, 16.18], [1.866, 12.174, 15.776], [3.832, 6.107, 16.075], [5.852, 12.095, 15.918], [3.929, 1.796, 15.355], [-0.212, 1.794, 15.412], [1.78, 7.661, 15.387], [3.78, 10.381, 16.07], [5.85, 4.395, 16.321], [-0.079, 10.392, 16.042], [1.805, 4.395, 16.175], [5.878, 7.861, 16.075], [-0.191, 5.951, 18.996], [1.829, 12.005, 18.568], [3.834, 5.974, 18.83], [5.853, 12.015, 18.59], [1.832, 4.183, 18.901], [3.839, 10.238, 18.833], [5.834, 4.185, 18.998], [-0.155, 10.23, 18.846], [5.855, 8.46, 18.966], [-0.175, 2.426, 18.888], [1.848, 8.507, 19.153], [3.843, 2.424, 18.837], [1.854, 4.015, 21.656], [3.914, 10.045, 21.589], [5.847, 3.985, 21.841], [-0.219, 10.048, 21.618], [3.84, 2.242, 21.513], [5.858, 8.246, 21.79], [-0.151, 2.243, 21.551], [1.844, 8.374, 21.816]]}}], "notes_on_the_results": {"notes": ["the chemical potentials given are in the middle of the range that the two crystals allow; the search could add or remove atoms at those, as if from a reservoir, and the interface energy includes what that gained; had the two crystals been their only source, with pure elements left over, the same cells would give about 0.7 J/m², or less if those elements reacted in turn", "the calculated gap is 0.2 to 0.4 eV narrower than the measured one"]}, "run_times": ["structure search with the learned potential PET-MAD, 4 runs (134 to 157 atoms): 332 to 616 s each on 16 vCPUs (AMD EPYC, Intel Xeon).", "r²SCAN relaxation in our DFT code, 2 runs (135 to 157 atoms): 274 to 316 s each on 16 vCPUs (AMD EPYC).", "r²SCAN single point in our DFT code (135 atoms): 508 s on 60 vCPUs (AMD EPYC).", "r²SCAN single point in our DFT code (157 atoms): 183 s on 60 vCPUs (AMD EPYC)."]}